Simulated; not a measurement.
{"formula": "Fe4InSb12", "space_group": "Im-3", "property": "magnetic moments under pressure", "method": {"name": "r²SCAN, from cells of slightly less and more volume with the shape and atoms relaxed, at 0 K", "program": "dft", "known_error": "In our tests of r²SCAN on three strongly magnetic metals, the net moment's fall with pressure was within 12% of the measured one in two of them, but three times too small in YFe₂, and in 29 crystals whose d ln m/d ln V was 1 or more, another meta-GGA found no magnetic order in half, and typically differed by a factor of two in the rest."}, "notes": ["The values leave out spin–orbit coupling.", "The remaining notes are on the crystal's structure and ground state.", "r²SCAN puts the magnetic metals Cr, Fe and Co too low in energy beside many of their compounds, so one that has been made can seem unstable, most of all where that element is among its competing phases.", "r²SCAN can give a metal moments that are too large, or that the real one lacks, and can choose the wrong order."], "structure": {"cell": {"a": 9.246}, "sites": [["Fe", "8c", 0.25, 0.25, 0.25], ["In", "2a", 0, 0, 0], ["Sb", "24g", 0, 0.1583, 0.3383]], "relaxed_in": "r²SCAN", "starting_structure": "a calculated one from the Alexandria database"}, "values": {"log_moment_slope_with_log_volume": 2.81, "hydrostatic_bulk_modulus_GPa": 72.5}, "ground_state": {"method": "r²SCAN", "program": "dft", "energy_above_hull_meV_per_atom": 78, "magnetic_order": "antiferromagnetic"}, "notes_on_the_results": {"notes": ["With 2% less and more volume (steps of 0.02 in ln V), and the shape and atoms relaxed, in the same magnetic order, the pressure changes by +1.54 and −1.36 GPa, which is a bulk modulus of 72.5 GPa.", "The integral of the spin density's size, which is 0.49 μB per atom, changes by −5.44% when squeezed and by +5.81% when stretched, so d ln m/d ln V is 2.81."]}, "run_times": {"this_property": ["r²SCAN relaxation in a fixed cell, 3 runs (34 atoms, 108 k-points, spin-polarised, 3 steps): 35 to 73 s each on 16 vCPUs, summing to 2.9 min."]}}